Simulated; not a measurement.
{"formula": "C28H32O4S2", "space_group": "P-1", "property": "refractive index and optical absorption", "method": {"name": "r²SCAN+rVV10 by independent particles, moved to HSE06's gap, without excitons, local fields, phonons or spin–orbit coupling", "program": "dft", "known_error": "In our tests on three crystals of molecules or rare-gas atoms the refractive index was 6 to 9% too high, partly because their relaxed cells are denser than the measured ones."}, "notes": ["Local fields, which are strong in a molecule or a molecular ion, would lower the index most along its bonds, and can halve the birefringence, though they hardly changed a carbonate's.", "The onsets rest on HSE06's gap, which is too narrow in such crystals, and leave out excitons, which lower a real edge and so take back much of that error, or reverse it. In our two tests, that gap lay 0.3 and 0.4 eV above the measured edge of absorption.", "Coordinates of k are in the reciprocal axes of the conventional cell."], "caution": "The crystal's structure or ground state is in some doubt; see the notes after the results.", "structure": {"cell": {"a": 5.986, "b": 6.898, "c": 14.555, "alpha": 92.18, "beta": 94.54, "gamma": 96.57}, "sites": [["C", "2i", 0.0027, 0.0535, 0.1634], ["C", "2i", -0.0007, 0.7295, 0.8138], ["C", "2i", 0.0548, 0.3932, 0.6429], ["C", "2i", 0.1441, 0.5547, 0.4071], ["C", "2i", 0.1733, 0.7784, 0.0887], ["C", "2i", 0.1841, 0.703, 0.7487], ["C", "2i", 0.1883, 0.9992, 0.1053], ["C", "2i", 0.1995, 0.5001, 0.7112], ["C", "2i", 0.2834, 0.6681, 0.4717], ["C", "2i", 0.3595, 0.7125, 0.0341], ["C", "2i", 0.3789, 0.2186, 0.6945], ["C", "2i", 0.3819, 0.3964, 0.7398], ["C", "2i", 0.3774, 0.2898, 0.4179], ["C", "2i", 0.4738, 0.5925, 0.5126], ["H", "2i", 0.0191, 0.9797, 0.2285], ["H", "2i", 0.0081, 0.7249, 0.0529], ["H", "2i", 0.0283, 0.6497, 0.8765], ["H", "2i", 0.1621, 0.0069, 0.8709], ["H", "2i", 0.165, 0.3317, 0.2196], ["H", "2i", 0.1608, 0.7978, 0.6911], ["H", "2i", 0.1799, 0.0699, 0.0391], ["H", "2i", 0.1753, 0.7105, 0.1557], ["H", "2i", 0.2532, 0.8159, 0.4896], ["H", "2i", 0.3479, 0.757, 0.785], ["H", "2i", 0.3535, 0.0535, 0.1408], ["H", "2i", 0.338, 0.5541, 0.0216], ["H", "2i", 0.3611, 0.779, 0.9671], ["H", "2i", 0.4979, 0.1126, 0.7015], ["H", "2i", 0.5126, 0.4544, 0.7926], ["H", "2i", 0.4744, 0.2462, 0.9291], ["O", "2i", 0.189, 0.3703, 0.3842], ["O", "2i", 0.4019, 0.1283, 0.3875], ["S", "2i", 0.151, 0.1716, 0.6158]], "relaxed_in": "r²SCAN+rVV10", "starting_structure": "a measured one from the Crystallography Open Database"}, "values": {"refractive_index_at_long_wavelengths": 1.95, "electronic_permittivity": 3.88, "refractive_index_at_589_nm": 1.97, "refractive_index_at_589_nm_by_polarisation": {"at 13° from a": 1.63, "at 12° from b": 1.99, "at 22° from c": 2.16}, "birefringence_at_long_wavelengths": 0.729, "birefringence_at_589_nm": 0.53, "abbe_number": null, "onset_of_direct_absorption_at_1_per_μm_eV": 1.9, "onset_above_band_gap_eV": 0.07, "onset_of_direct_absorption_at_10_per_μm_eV": 1.9, "direct_absorption_at_589_nm_per_μm": 13, "efficiency_of_an_ideal_solar_cell_0.5_μm_thick_by_direct_absorption_percent": 23.8}, "ground_state": {"method": "r²SCAN+rVV10", "program": "dft", "energy_above_hull_meV_per_atom": 144, "magnetic_order": "none"}, "notes_on_the_results": {"notes": ["Every transition is moved up by 0.47 eV, which makes the least direct gap 1.90 eV, as in HSE06. The band gap in HSE06 is 1.83 eV, and without phonons nothing is absorbed between the two.", "The transition across r²SCAN+rVV10's least direct gap, at the zone-boundary point k = (0, 0.5, 0), is allowed: its Kane energy 2|p|²/m is 1.38 eV, as a mean over polarisations.", "Some polarisation reaches 1 per μm at 1.90 eV, and each has done so by 3.15 eV. But they don't all reach it at once until 3.48 eV.", "Up to 9 eV, the mean ε₂, smoothed by 0.1 eV, has 9 peaks, of which the lowest in energy and the most prominent are 4.0 at 2.0 eV, 1.7 at 5.0 eV, 1.4 at 6.1 eV and 2.1 at 9.0 eV.", "Light of 589 nm lies above the direct gap, so the index there is the real part of a complex one, which we haven't tested and which can change fast with the wavelength. The mean index doesn't rise from 656 nm to 486, where it is 3.01 and 1.82, so it has no Abbe number.", "The mean indices, the absorption, its onsets and the efficiency are from n and k averaged over the three principal polarisations, whose permittivities are the eigenvalues of the complex tensor. The electronic permittivity is the mean of those eigenvalues in the static limit, and so needn't be the mean index squared. At 589 nm the three polarisations have indices of 1.66, 2.03 and 2.22, and coefficients 4πk/λ of 2.5, 0.15 and 36 per μm. The principal polarisations aren't all linear here, so their indices differ from those of linear ones, which give the birefringence. The onsets that are given for single polarisations are for linear ones, which needn't be these. Where the polarisations differ much, a real film or powder can be far from their mean, depending on its grains' size and orientation.", "Sunlight (AM1.5G) offers 18.9 mA/cm² above the band gap of 1.83 eV, of which a film 500 nm thick on a mirror, with no reflection at its front, absorbs 17.0 by direct transitions. With only the radiative loss of a perfect absorber with that gap, a film's efficiency would be 23.8%.", "The remaining notes are on the crystal's structure and ground state.", "Its volume ends 7% smaller than in the measured structure from which it began. The calculation leaves out thermal and zero-point expansion.", "In our tests on crystals of molecules, so narrow a gap in r²SCAN+rVV10 was typically 25 to 40% narrower than HSE06's, which may itself be too narrow."]}, "run_times": {"this_property": ["HSE06 single point with band energies (66 atoms, 24 k-points, bands at 6 k-points): 71 s on 32 vCPUs (Intel Xeon).", "r²SCAN+rVV10 single point with independent-particle optics (66 atoms, 32 k-points, 16-point k-mesh for the optics, 241 bands, k·p interpolation between the k-points): 46 s on 16 vCPUs (Intel Xeon).", "r²SCAN+rVV10 single point with independent-particle optics (66 atoms, 32 k-points, 1 k-point for the optics, 78 empty bands): 19 s on 16 vCPUs (AMD EPYC).", "Together these used 55 vCPU-minutes."]}}